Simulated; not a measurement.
{"formula": "NiTeSe2", "space_group": "P2_1", "property": "relaxed structure and formation energy", "method": {"name": "r²SCAN+rVV10", "program": "dft", "known_error": "On layered crystals in our tests, it missed measured formation enthalpies by 0.08 eV per atom and volumes by 1.9% on average. Its competing phases and elements may have used any of our builds. Put on one zero, their energies agreed within 0.13 meV per atom in nine of ten, but about one magnetic run in fifty ended in another state."}, "notes": ["A learned potential took the relaxation's first steps, and DFT finished it. No distortion of lower symmetry was looked for, except any that an order of spins or orbitals brings, so the crystal may be unstable against one.", "The values with spin–orbit coupling rest on a further run, with no atom moved. All the others leave it out.", "The hull is built from a list of measured and predicted phases of these elements, in the same method. Most of those were relaxed by a learned potential and then loosely by DFT, which in a few left the potential's cell as it was.", "In our tests the cohesive energies of 22 transition metals missed by 0.4 eV per atom on average, and a compound carries its elements' errors in proportion.", "A label such as Se1 counts that element's sites, in the structure's order.", "The formation energy is relative to ferromagnetic fcc Ni, trigonal Te and trigonal Se.", "Our list of phases has no other structure of this formula, so none was compared.", "Without spin–orbit coupling, a narrow gap in r²SCAN+rVV10 of a compound of Sb, Te, Hg or Tl can be too wide as well as too narrow."], "caution": "Some of these results are doubtful; see the notes after them.", "structure": {"cell": {"a": 4.519, "b": 6.06, "c": 7.27, "beta": 110.92}, "sites": [["Ni", "2a", 0.0899, 0, 0.3342], ["Te", "2a", 0.2104, 0.6532, 0.2095], ["Se", "2a", 0.135, 0.3494, 0.4635], ["Se", "2a", 0.3059, 0.1011, 0.097]], "relaxed_in": "r²SCAN+rVV10", "before_relaxation": {"source": "a calculated one from the Alexandria database", "space_group": "P2_1", "cell": {"a": 5.18, "b": 6.075, "c": 7.051, "beta": 111.01}, "sites": [["Ni", "2a", 0.0989, 0, 0.3409], ["Te", "2a", 0.2072, 0.6509, 0.2114], ["Se", "2a", 0.1493, 0.3473, 0.4844], ["Se", "2a", 0.2697, 0.1029, 0.0855]]}}, "values": {"formation_energy_eV_per_atom": -0.146, "energy_above_hull_meV_per_atom": 113, "cohesive_energy_eV_per_atom": 3.35, "band_gap_eV": 0.47, "gap_is_direct": false, "least_direct_gap_eV": 0.6, "density_g_per_cm3": 6.15, "volume_Å3_per_atom": 23.25, "magnetic_order": "none", "formation_energy_with_spin_orbit_eV_per_atom": -0.142, "band_gap_with_spin_orbit_eV": 0.43, "least_direct_gap_with_spin_orbit_eV": 0.57, "dimensions_of_bonding": 2, "is_polar": true, "nearest_neighbours_Å": {"Ni–Se": 2.26, "Ni–Te": 2.43}, "neighbours": {"Ni": "3 Se (1 at 2.26, 1 at 2.30 and 1 at 2.35 Å) and 1 Te at 2.43 Å [NiSe₃Te square, angles 75 to 96°]", "Te": "1 Ni at 2.43 Å and 3 Se (1 at 2.61, 1 at 2.71 and 1 at 2.91 Å)", "Se1": "2 Ni at 2.26 and 2.30 Å (130° apart) and 1 Te at 2.71 Å", "Se2": "1 Ni at 2.35 Å and 2 Te at 2.61 and 2.91 Å"}, "lowest_mixture_of_other_formulas": [{"formula": "NiSe2", "space_group": "Pa-3", "share_of_atoms": 0.75, "formation_energy_eV_per_atom": -0.346, "structure_is_from": "the Materials Project"}, {"formula": "Te", "share_of_atoms": 0.25}], "energy_above_that_mixture_meV_per_atom": 113}, "notes_on_the_results": {"notes": ["With a gap as narrow as this crystal's, r²SCAN+rVV10 can put the wrong valley lowest, as it does in Ge.", "Through its 3 Se, Ni shares corners with 2 Ni (Ni–Se–Ni 130°) and 4 Te. Through its 3 Se, Te shares corners with 4 Ni and 2 Te (Te–Se–Te 100°).", "The strongest bonds, judged by their lengths, form layers, and the shortest contact between those is Te–Se at 3.29 Å.", "No lower state came from starting with parallel spins.", "The band gap is indirect, from the zone-boundary point k = (0, 0, 0.5) to a point near k = (0.23, 0.42, −0.16). The least direct gap lies at a point near k = (0, 0.22, 0.5). Here k is in the reciprocal axes of the conventional cell."]}, "run_times": {"relaxation_and_ground_state": ["The learned potential PET-OMat, first guess at the structure, which DFT may not use (8 atoms): 8 s on 4 vCPUs (AMD EPYC).", "r²SCAN+rVV10 single point, 5 runs (8 atoms): from 10 s (60 k-points, light settings) to 22 s (192 k-points) on 4 vCPUs (AMD EPYC), summing to 79 s.", "r²SCAN+rVV10 relaxation, 3 runs (8 atoms): from 20 s (96 k-points, 8 steps) to 21 s (192 k-points, 5 steps) on 16 vCPUs (AMD EPYC), summing to 62 s.", "r²SCAN+rVV10 single point with band energies, 2 runs (8 atoms, 144 k-points): 14 s (bands at 67 k-points) and 20 s (bands at 177 k-points) on 16 vCPUs (AMD EPYC).", "r²SCAN+rVV10 single point with band energies (8 atoms, 144 k-points, bands at 39 k-points): 25 s on 4 vCPUs (AMD EPYC).", "r²SCAN+rVV10+SOC single point with band energies (8 atoms, 60 k-points, bands at 17 k-points): 14 s on 16 vCPUs (AMD EPYC).", "Together these used 37 vCPU-minutes."]}}